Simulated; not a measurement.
{"fragment": "SiBr3Cl", "formula": "SiBr3Cl", "face": "C54-TiSi₂(131)", "about": "Part of a network of reactions for the thermal atomic layer deposition of TiSi2 on itself. The slab was cut from the crystal at rev-vdW-DF2's lattice (a = 4.805, b = 8.267, c = 8.541 Å), and is 7.5 Å thick, with its lowest 50% of atoms held and Si and Ti outermost. In rev-vdW-DF2 its surface energy is 10% above that of the lowest face that was tried, (111), at chemical potentials midway between those of the film's equilibria with its two neighbouring solids. In rev-vdW-DF2's tests of this slab with Cl, CO and an adatom, a finer k-mesh than the energies' moved an energy of adsorption by up to 0.01 eV (0.8%), a wider cell (where the site was the same) by 0.008 eV (0.5%), and more held layers by 0.01 eV (0.7%), where the percentages are of those energies' mean size. By rev-vdW-DF2's static energies this ending would take up more Si even at the film's Si-poor limit, so a lone fragment here binds to a face that would probably be partly covered. The film is taken to be this form of the crystal, though it may grow in another, or be amorphous.", "method": "Plane-wave PAW DFT. rev-vdW-DF2 made the structures and vibrations, from starts that learned potentials proposed, and r²SCAN+rVV10, optB88-vdW and RPBE are single points on those structures. optB88-vdW is close kin to rev-vdW-DF2, so their agreement shows little, and RPBE has no dispersion, so it binds large fragments too weakly. A star marks what is adsorbed. Each fragment is alone in its cell on a clean face, where a film that grows is crowded and rough. Energies are electronic, with no zero-point energy unless they say so. The slab is Ti24Si48, with its lowest 36 atoms held, in a cell of 1.11 nm² by 27.5 Å, with a dipole correction. Its k-mesh is 2×2 shifted for structures and 3×3 shifted for energies, which are extrapolated from a Gaussian smearing of 0.2 eV. Each energy had a search for lower electronic states. rev-vdW-DF2's also tested for a magnet, and the other methods have spin only where it found one. Free molecules and solids were relaxed in rev-vdW-DF2 too, in cells and meshes of their own, and each method has one cutoff for them and the slab. Atoms count as bonded within 1.22 times the sum of their covalent radii plus 0.1 Å, and hollows of different stacking aren't told apart. Wavenumbers are with the slab held still, so by the reduced mass the stretch of a bond to one of its atoms is too low, by up to about half where that atom is much the lighter.", "search": "The learned potential PET-MAD relaxed 112 starts, which were made by bringing the free molecule down onto the face, so a form that lies behind a barrier isn't among them. It then tried 96 changes to the lowest. Another learned potential relaxed 144 more starts. DFT relaxed 5 of the proposed structures.", "known_errors": ["Against 9 binding energies of H, O and small molecules on Ru, Rh and Ir, derived from measurements, the mean absolute error was 0.33 eV (29% of the mean size) in rev-vdW-DF2, 0.49 (43%) in r²SCAN+rVV10, 0.33 (29%) in optB88-vdW and 0.29 (25%) in RPBE. In rev-vdW-DF2, all of them were too strong. RPBE's error is mostly that of NH₃ and two alkanes, which it binds too weakly or not at all. In rev-vdW-DF2, 7 differences between them of over 0.2 eV (0.61 on average) were 25% off, and 100% had the right sign. So rev-vdW-DF2 missed our pass mark (0.2 eV and 25%, with differences under 50% off and 85% right in sign). Trends between faces are barely tested. No measured case had a halogen, a precursor or a large ligand, or was on Mo or a compound.", "A random 75 early fragments were searched again, about three times as hard and from another seed. In rev-vdW-DF2 that found a state over 0.1 eV lower (3% of a mean formation energy) in 6 of them, by at most 0.8 eV. The larger ones among them had had about 50 to 65 starts on PET-MAD, where later ones have 112."], "first_starts_that_became_something_else_on_PET-MAD": {"SiBr2Cl* + Br*": 20, "SiBr* + 2 Br* + Cl*": 6, "SiCl* + 3 Br*": 4, "SiBr3* + Cl*": 2, "others": 1}, "doubts": ["Some of these results are doubtful; see the notes after them."], "notes_on_the_results": {"doubts": ["It has a pose in rev-vdW-DF2 that counts as broken, though its Si–Br distance is only 2.92 Å, so whether it stays whole depends on where a bond is taken to end."]}, "run_times": ["a search for a fragment's poses with the learned potential PET-MAD (77 atoms): 749 s on 16 vCPUs (AMD EPYC).", "relaxations with a learned potential, and not DFT (77 atoms): 16 s on one shared H100.", "rev-vdW-DF2 relaxation of a slab, 6 runs (72 to 77 atoms): 31 to 514 s each on 16 vCPUs (AMD EPYC, Intel Xeon).", "rev-vdW-DF2 single point on a slab, with a search for lower electronic states, 2 runs (72 atoms): 82 to 1,055 s each on 16 vCPUs (Intel Xeon).", "r²SCAN+rVV10 single point on a slab, with a search for lower electronic states (72 atoms): 293 s on 16 vCPUs (Intel Xeon).", "optB88-vdW single point on a slab, with a search for lower electronic states (72 atoms): 39 s on 16 vCPUs (AMD EPYC).", "RPBE single point on a slab, with a search for lower electronic states (72 atoms): 40 s on 16 vCPUs (AMD EPYC)."]}